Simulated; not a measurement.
{"series": "Wet etching by HBr, with 3 further water molecules: Ga(OH)₂(H₂O) bound to an element of group V", "what_changes": "the group that leaves", "about": "These values are gathered from the members' own records, and the series may have further members that aren't given here. A pair of members is compared in the methods that have both. The methods disagree on it if two put it in opposite orders, each by more than any stated margin, and it's otherwise too close to tell if one is within that margin. Signs are counted likewise. A percentage is null where the mean size is within the margin. Agreement between methods doesn't show that they're right.", "quantities": [{"quantity": "the free-energy barrier at 25 °C, in kJ/mol, as the largest rise from the separate reactants, their complex or an intermediate", "methods_and_checks": ["Each cluster is a free molecule, whose name gives the bond that breaks after a dash, or as atoms 1 and 2 of its SMILES, and one step's rate isn't a film's etch rate. The functionals' values are def2-TZVPD single points by PySCF 2.15.1, in SMD water unless another continuum is named, on B3LYP-D4's structures, which a learned potential proposed, and with B3LYP-D4's vibrations. Any CCSD(T) is Psi4 1.11's DLPNO, with MP2's correction to the basis limit and ωB97M-V's solvation. The separate reactants are the cluster alone, and the etchant with its waters, each at 1 mol/L but for water, which is pure. Every method's barrier is along the path whose top is the lowest found by ωB97M-V, though it may start from a minimum beside that path, and every method's highest free energy is on that same path, which needn't be the lowest by the other methods. These calculations missed their check against measurements. ωB97M-V's barriers are 13 kJ/mol (17%) off on average for molecules in water, and order 49 of 53 clearly different pairs rightly, but its differences are about as far off as the measured ones are large. Against films' etch rates it's 27 kJ/mol (30%) off for Si, Ge and their compounds, and 44 (54%) too low for metals' oxides. It orders only 24 of 35 clear pairs of films rightly, and wrongly makes nitride faster than silica in dilute HF, and Ge slower than Si in H₂O₂.", "A metal starts with at most four neighbours here, fewer than it has in many solids, and so may react far more easily than its film. Its levels include its uptake of water, which is taken to be fast, so they aren't like for like with a nonmetal's. It can take up only the case's own few waters, which it shares with any second metal, so it may still have too few.", "The etchant's parts start together, and the cost of bringing them together from a dilute bath is left out."], "members": [{"member": "Ga(OH)₂(H₂O)–NH₂", "note": "Binding first. Its zero leaves out the coming together of Br⁻ and H₃O⁺ from a dilute bath, whose free energy is +25 kJ/mol by ωB97M-V at 1 mol/L, from three waters round each. The cluster's form has NH₃(Ga) and OH(Ga) in place of the named form's NH₂(Ga) and OH₂(Ga), since none was found that is clearly lower by ωB97M-V.", "ωB97M-V": 39.6, "PBE0-D3(BJ)": 42.5, "r²SCAN-D4": 36.7, "LC-ωPBE-D3(BJ)": 43.8, "ωB97M-V in C-PCM": 34.3}, {"member": "Ga(OH)₂(H₂O)–PH₂", "note": "Binding first. Its zero leaves out the coming together of Br⁻ and H₃O⁺ from a dilute bath, whose free energy is +25 kJ/mol by ωB97M-V at 1 mol/L, from three waters round each. Its record lists a doubt.", "ωB97M-V": 73.4, "PBE0-D3(BJ)": 60.7, "r²SCAN-D4": 55.5, "LC-ωPBE-D3(BJ)": 61.0, "CCSD(T)": 74.2, "ωB97M-V in C-PCM": 72.3}, {"member": "Ga(OH)₂(H₂O)–AsH₂", "note": "Binding first. Its zero leaves out the coming together of Br⁻ and H₃O⁺ from a dilute bath, whose free energy is +25 kJ/mol by ωB97M-V at 1 mol/L, from three waters round each.", "ωB97M-V": 78.7, "PBE0-D3(BJ)": 68.9, "r²SCAN-D4": 65.3, "LC-ωPBE-D3(BJ)": 65.3, "CCSD(T)": 84.8, "ωB97M-V in C-PCM": 90.7}, {"member": "Ga(OH)₂(H₂O)–SbH₂", "note": "Binding first. Its zero leaves out the coming together of Br⁻ and H₃O⁺ from a dilute bath, whose free energy is +25 kJ/mol by ωB97M-V at 1 mol/L, from three waters round each.", "ωB97M-V": 107.1, "PBE0-D3(BJ)": 100.1, "r²SCAN-D4": 96.5, "LC-ωPBE-D3(BJ)": 93.4, "ωB97M-V in C-PCM": 119.5}], "agreement": {"margin": 4.0, "all methods": {"on_each_member's_sign": {"agree": 4, "disagree": 0}, "on_each_pair's_order": {"agree": 6, "disagree": 0}}, "PBE0-D3(BJ) against ωB97M-V": {"on_each_member's_sign": {"agree": 4, "disagree": 0}, "on_each_pair's_order": {"agree": 6, "disagree": 0}, "mean_difference": -6.65, "mean_absolute_difference_as_percent_of_the_mean_size": 10.8, "mean_absolute_difference_in_changes_between_members_as_percent_of_their_mean_size": 23.9}, "r²SCAN-D4 against ωB97M-V": {"on_each_member's_sign": {"agree": 4, "disagree": 0}, "on_each_pair's_order": {"agree": 6, "disagree": 0}, "mean_difference": -11.2, "mean_absolute_difference_as_percent_of_the_mean_size": 15.0, "mean_absolute_difference_in_changes_between_members_as_percent_of_their_mean_size": 23.0}, "LC-ωPBE-D3(BJ) against ωB97M-V": {"on_each_member's_sign": {"agree": 4, "disagree": 0}, "on_each_pair's_order": {"agree": 6, "disagree": 0}, "mean_difference": -8.83, "mean_absolute_difference_as_percent_of_the_mean_size": 14.6, "mean_absolute_difference_in_changes_between_members_as_percent_of_their_mean_size": 26.3}, "ωB97M-V in C-PCM against ωB97M-V": {"on_each_member's_sign": {"agree": 4, "disagree": 0}, "on_each_pair's_order": {"agree": 6, "disagree": 0}, "mean_difference": 4.5, "mean_absolute_difference_as_percent_of_the_mean_size": 10.3, "mean_absolute_difference_in_changes_between_members_as_percent_of_their_mean_size": 31.9}, "CCSD(T) against ωB97M-V": {"on_each_member's_sign": {"agree": 2, "disagree": 0}, "on_each_pair's_order": {"agree": 1, "disagree": 0}, "mean_difference": 3.45, "mean_absolute_difference_as_percent_of_the_mean_size": 4.5, "mean_absolute_difference_in_changes_between_members_as_percent_of_their_mean_size": 100.0}}}, {"quantity": "the path's highest free energy above the separate reactants at 25 °C, in kJ/mol", "methods_and_checks": ["Each cluster is a free molecule, whose name gives the bond that breaks after a dash, or as atoms 1 and 2 of its SMILES, and one step's rate isn't a film's etch rate. The functionals' values are def2-TZVPD single points by PySCF 2.15.1, in SMD water unless another continuum is named, on B3LYP-D4's structures, which a learned potential proposed, and with B3LYP-D4's vibrations. Any CCSD(T) is Psi4 1.11's DLPNO, with MP2's correction to the basis limit and ωB97M-V's solvation. The separate reactants are the cluster alone, and the etchant with its waters, each at 1 mol/L but for water, which is pure. Every method's barrier is along the path whose top is the lowest found by ωB97M-V, though it may start from a minimum beside that path, and every method's highest free energy is on that same path, which needn't be the lowest by the other methods. These calculations missed their check against measurements. ωB97M-V's barriers are 13 kJ/mol (17%) off on average for molecules in water, and order 49 of 53 clearly different pairs rightly, but its differences are about as far off as the measured ones are large. Against films' etch rates it's 27 kJ/mol (30%) off for Si, Ge and their compounds, and 44 (54%) too low for metals' oxides. It orders only 24 of 35 clear pairs of films rightly, and wrongly makes nitride faster than silica in dilute HF, and Ge slower than Si in H₂O₂.", "A metal starts with at most four neighbours here, fewer than it has in many solids, and so may react far more easily than its film. Its levels include its uptake of water, which is taken to be fast, so they aren't like for like with a nonmetal's. It can take up only the case's own few waters, which it shares with any second metal, so it may still have too few.", "The etchant's parts start together, and the cost of bringing them together from a dilute bath is left out."], "members": [{"member": "Ga(OH)₂(H₂O)–NH₂", "ωB97M-V": 13.7, "PBE0-D3(BJ)": 14.1, "r²SCAN-D4": 13.2, "LC-ωPBE-D3(BJ)": 19.9, "ωB97M-V in C-PCM": 0.2}, {"member": "Ga(OH)₂(H₂O)–PH₂", "ωB97M-V": 25.9, "PBE0-D3(BJ)": 6.6, "r²SCAN-D4": 6.3, "LC-ωPBE-D3(BJ)": 11.5, "CCSD(T)": 25.1, "ωB97M-V in C-PCM": 12.1}, {"member": "Ga(OH)₂(H₂O)–AsH₂", "ωB97M-V": 34.0, "PBE0-D3(BJ)": 17.5, "r²SCAN-D4": 18.8, "LC-ωPBE-D3(BJ)": 18.5, "CCSD(T)": 38.5, "ωB97M-V in C-PCM": 33.4}, {"member": "Ga(OH)₂(H₂O)–SbH₂", "ωB97M-V": 59.2, "PBE0-D3(BJ)": 45.4, "r²SCAN-D4": 47.1, "LC-ωPBE-D3(BJ)": 43.5, "ωB97M-V in C-PCM": 60.3}], "agreement": {"margin": 4.0, "all methods": {"on_each_member's_sign": {"agree": 3, "disagree": 0, "too_close_to_tell": 1}, "on_each_pair's_order": {"agree": 4, "disagree": 1, "too_close_to_tell": 1}}, "PBE0-D3(BJ) against ωB97M-V": {"on_each_member's_sign": {"agree": 4, "disagree": 0}, "on_each_pair's_order": {"agree": 4, "disagree": 1, "too_close_to_tell": 1}, "mean_difference": -12.3, "mean_absolute_difference_as_percent_of_the_mean_size": 37.7, "mean_absolute_difference_in_changes_between_members_as_percent_of_their_mean_size": 42.7}, "r²SCAN-D4 against ωB97M-V": {"on_each_member's_sign": {"agree": 4, "disagree": 0}, "on_each_pair's_order": {"agree": 5, "disagree": 1}, "mean_difference": -11.8, "mean_absolute_difference_as_percent_of_the_mean_size": 35.7, "mean_absolute_difference_in_changes_between_members_as_percent_of_their_mean_size": 41.8}, "LC-ωPBE-D3(BJ) against ωB97M-V": {"on_each_member's_sign": {"agree": 4, "disagree": 0}, "on_each_pair's_order": {"agree": 4, "disagree": 1, "too_close_to_tell": 1}, "mean_difference": -9.85, "mean_absolute_difference_as_percent_of_the_mean_size": 39.0, "mean_absolute_difference_in_changes_between_members_as_percent_of_their_mean_size": 46.2}, "ωB97M-V in C-PCM against ωB97M-V": {"on_each_member's_sign": {"agree": 3, "disagree": 0, "too_close_to_tell": 1}, "on_each_pair's_order": {"agree": 6, "disagree": 0}, "mean_difference": -6.7, "mean_absolute_difference_as_percent_of_the_mean_size": 21.8, "mean_absolute_difference_in_changes_between_members_as_percent_of_their_mean_size": 39.8}, "CCSD(T) against ωB97M-V": {"on_each_member's_sign": {"agree": 2, "disagree": 0}, "on_each_pair's_order": {"agree": 1, "disagree": 0}, "mean_difference": 1.85, "mean_absolute_difference_as_percent_of_the_mean_size": 8.8, "mean_absolute_difference_in_changes_between_members_as_percent_of_their_mean_size": 65.4}}}, {"quantity": "the free energy of the whole reaction with the neutral reagent, between separate molecules with no explicit water at 25 °C, in kJ/mol", "methods_and_checks": ["Each cluster is a free molecule, whose name gives the bond that breaks after a dash, or as atoms 1 and 2 of its SMILES, and one step's rate isn't a film's etch rate. The functionals' values are def2-TZVPD single points by PySCF 2.15.1, in SMD water unless another continuum is named, on B3LYP-D4's structures, which a learned potential proposed, and with B3LYP-D4's vibrations. Any CCSD(T) is Psi4 1.11's DLPNO, with MP2's correction to the basis limit and ωB97M-V's solvation. The separate reactants are the cluster alone, and the etchant with its waters, each at 1 mol/L but for water, which is pure.", "Against eight measured equilibria, ωB97M-V's net reactions are 28 kJ/mol (109%) too favourable for the four in which HF replaces a borate's OH, and 6 (47%) off on average for the rest."], "members": [{"member": "Ga(OH)₂(H₂O)–NH₂", "note": "The form of [NH2][Ga]([OH])([OH])<-[OH2] that is used has NH₃(Ga) and OH(Ga) in place of the named form's NH₂(Ga) and OH₂(Ga), since none was found that is clearly lower by ωB97M-V.", "ωB97M-V": -32.7, "PBE0-D3(BJ)": -34.4, "r²SCAN-D4": -31.4, "LC-ωPBE-D3(BJ)": -26.1, "CCSD(T)": -29.7, "ωB97M-V in C-PCM": -31.9}, {"member": "Ga(OH)₂(H₂O)–PH₂", "ωB97M-V": -91.3, "PBE0-D3(BJ)": -86.5, "r²SCAN-D4": -89.6, "LC-ωPBE-D3(BJ)": -88.6, "CCSD(T)": -88.2, "ωB97M-V in C-PCM": -90.8}, {"member": "Ga(OH)₂(H₂O)–AsH₂", "ωB97M-V": -75.8, "PBE0-D3(BJ)": -71.7, "r²SCAN-D4": -75.6, "LC-ωPBE-D3(BJ)": -75.1, "CCSD(T)": -72.8, "ωB97M-V in C-PCM": -74.0}, {"member": "Ga(OH)₂(H₂O)–SbH₂", "ωB97M-V": -71.9, "PBE0-D3(BJ)": -66.6, "r²SCAN-D4": -71.7, "LC-ωPBE-D3(BJ)": -71.8, "CCSD(T)": -68.1, "ωB97M-V in C-PCM": -70.1}], "agreement": {"margin": 4.0, "all methods": {"on_each_member's_sign": {"agree": 4, "disagree": 0}, "on_each_pair's_order": {"agree": 5, "disagree": 0, "too_close_to_tell": 1}}, "PBE0-D3(BJ) against ωB97M-V": {"on_each_member's_sign": {"agree": 4, "disagree": 0}, "on_each_pair's_order": {"agree": 5, "disagree": 0, "too_close_to_tell": 1}, "mean_difference": 3.13, "mean_absolute_difference_as_percent_of_the_mean_size": 5.9, "mean_absolute_difference_in_changes_between_members_as_percent_of_their_mean_size": 12.1}, "r²SCAN-D4 against ωB97M-V": {"on_each_member's_sign": {"agree": 4, "disagree": 0}, "on_each_pair's_order": {"agree": 5, "disagree": 0, "too_close_to_tell": 1}, "mean_difference": 0.85, "mean_absolute_difference_as_percent_of_the_mean_size": 1.3, "mean_absolute_difference_in_changes_between_members_as_percent_of_their_mean_size": 3.1}, "LC-ωPBE-D3(BJ) against ωB97M-V": {"on_each_member's_sign": {"agree": 4, "disagree": 0}, "on_each_pair's_order": {"agree": 5, "disagree": 0, "too_close_to_tell": 1}, "mean_difference": 2.53, "mean_absolute_difference_as_percent_of_the_mean_size": 3.7, "mean_absolute_difference_in_changes_between_members_as_percent_of_their_mean_size": 12.0}, "CCSD(T) against ωB97M-V": {"on_each_member's_sign": {"agree": 4, "disagree": 0}, "on_each_pair's_order": {"agree": 5, "disagree": 0, "too_close_to_tell": 1}, "mean_difference": 3.23, "mean_absolute_difference_as_percent_of_the_mean_size": 4.7, "mean_absolute_difference_in_changes_between_members_as_percent_of_their_mean_size": 1.4}, "ωB97M-V in C-PCM against ωB97M-V": {"on_each_member's_sign": {"agree": 4, "disagree": 0}, "on_each_pair's_order": {"agree": 5, "disagree": 0, "too_close_to_tell": 1}, "mean_difference": 1.23, "mean_absolute_difference_as_percent_of_the_mean_size": 1.8, "mean_absolute_difference_in_changes_between_members_as_percent_of_their_mean_size": 2.7}}}]}